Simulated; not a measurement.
{"formula": "C26H30Cu2N4O10", "space_group": "P-1", "property": "electric field gradients and quadrupole couplings", "method": {"name": "r²SCAN+rVV10", "program": "dft", "known_error": "In our tests on 74 crystals, none a known magnet or with a U, 83 quadrupole couplings lay typically 10% from the measured ones, but small ones can be far off, and in four salts with nearly degenerate d orbitals Fe's Mössbauer splittings were mostly 1.6 to 3 times too large."}, "notes": ["The gradients are for atoms at rest. Vzz is the tensor's principal value of largest size. A coupling is the size of eQVzz/h, for the isotope's tabulated quadrupole moment Q (Stone, IAEA, INDC(NDS)-0833, 2021). A site's number counts its element's sites in the structure's order.", "The gradients are those of the magnetic state, whose order, uneven filling of the orbitals or slight distortion can give a site a gradient or an asymmetry that the structure's symmetry forbids. Where it makes a site's atoms differ, the largest is given. An NQR line leaves out the hyperfine field of that order, which would split it.", "Our tests had no ²H, and no ¹⁴N in a molecule. Where water or a CH₃, NH₃ or NH₄ group turns, a measured coupling is an average, and can be far smaller.", "The remaining notes are on the crystal's structure and ground state.", "r²SCAN binds monovalent Cu in oxides too weakly against divalent Cu and the metal, by about 0.1 eV for each Cu atom in our test against measurement. So it makes Cu₂O unstable against CuO and Cu, though the real one is stable.", "Without a U, the gap in r²SCAN+rVV10 of a compound with moments on an open d shell can be several times too narrow.", "r²SCAN+rVV10 can choose the wrong magnetic order, or give one to a crystal that really has none."], "caution": "Some of these results are doubtful; see the notes after them.", "structure": {"cell": {"a": 8.358, "b": 8.44, "c": 10.898, "alpha": 69.17, "beta": 67.89, "gamma": 75.51}, "sites": [["N", "2i", 0.183, 0.3296, 0.0326], ["N", "2i", 0.2343, 0.9023, 0.1905], ["H", "2i", 0.0232, 0.6484, 0.0375], ["H", "2i", 0.0407, 0.9626, 0.1019], ["H", "2i", 0.0813, 0.6351, 0.8663], ["H", "2i", 0.1133, 0.5483, 0.3384], ["H", "2i", 0.1912, 0.4617, 0.5473], ["H", "2i", 0.2014, 0.2813, 0.1268], ["H", "2i", 0.2319, 0.8691, 0.8924], ["H", "2i", 0.3115, 0.4457, 0.2486], ["H", "2i", 0.358, 0.5631, 0.4079], ["H", "2i", 0.361, 0.1777, 0.5476], ["H", "2i", 0.3686, 0.615, 0.696], ["H", "2i", 0.4419, 0.7962, 0.691], ["H", "2i", 0.4434, 0.8319, 0.264], ["H", "2i", 0.4677, 0.3141, 0.5685], ["H", "2i", 0.4607, 0.2568, 0.1229], ["Cu", "2i", 0.0727, 0.973, 0.3814], ["C", "2i", 0.0082, 0.4026, 0.0287], ["C", "2i", 0.1318, 0.2783, 0.4025], ["C", "2i", 0.1767, 0.9108, 0.0888], ["C", "2i", 0.2152, 0.4388, 0.3508], ["C", "2i", 0.2586, 0.8461, 0.5856], ["C", "2i", 0.2827, 0.857, 0.9738], ["C", "2i", 0.2953, 0.4472, 0.453], ["C", "2i", 0.3083, 0.3053, 0.917], ["C", "2i", 0.3995, 0.8362, 0.1812], ["C", "2i", 0.4143, 0.7377, 0.6275], ["C", "2i", 0.4259, 0.2928, 0.4931], ["C", "2i", 0.4543, 0.7866, 0.9657], ["C", "2i", 0.4857, 0.2263, 0.9275], ["O", "2i", 0.0382, 0.2365, 0.5272], ["O", "2i", 0.1346, 0.9052, 0.6756], ["O", "2i", 0.1629, 0.1943, 0.3176], ["O", "2i", 0.2598, 0.8662, 0.4649], ["O", "2i", 0.2814, 0.3466, 0.8052]], "relaxed_in": "r²SCAN+rVV10", "starting_structure": "a measured one from the Crystallography Open Database"}, "values": {"sites": {"N1": {"Vzz_1e21_V_per_m2": -7.18, "asymmetry": 0.32, "isotope": "14N", "quadrupole_coupling_size_MHz": 3.55, "highest_NQR_line_MHz": 2.95}, "N2": {"Vzz_1e21_V_per_m2": -8.1, "asymmetry": 0.28, "isotope": "14N", "quadrupole_coupling_size_MHz": 4.0, "highest_NQR_line_MHz": 3.28}, "H1": {"Vzz_1e21_V_per_m2": 2.7, "asymmetry": 0.07, "isotope": "2H", "quadrupole_coupling_size_MHz": 0.186, "highest_NQR_line_MHz": 0.143}, "H2": {"Vzz_1e21_V_per_m2": 2.82, "asymmetry": 0.07, "isotope": "2H", "quadrupole_coupling_size_MHz": 0.195, "highest_NQR_line_MHz": 0.15}, "H3": {"Vzz_1e21_V_per_m2": 2.72, "asymmetry": 0.07, "isotope": "2H", "quadrupole_coupling_size_MHz": 0.188, "highest_NQR_line_MHz": 0.144}, "H4": {"Vzz_1e21_V_per_m2": 2.67, "asymmetry": 0.03, "isotope": "2H", "quadrupole_coupling_size_MHz": 0.185, "highest_NQR_line_MHz": 0.14}, "H5": {"Vzz_1e21_V_per_m2": 2.79, "asymmetry": 0.03, "isotope": "2H", "quadrupole_coupling_size_MHz": 0.193, "highest_NQR_line_MHz": 0.146}, "H6": {"Vzz_1e21_V_per_m2": 3.15, "asymmetry": 0.2, "isotope": "2H", "quadrupole_coupling_size_MHz": 0.217, "highest_NQR_line_MHz": 0.174}, "H7": {"Vzz_1e21_V_per_m2": 2.77, "asymmetry": 0.08, "isotope": "2H", "quadrupole_coupling_size_MHz": 0.192, "highest_NQR_line_MHz": 0.147}, "H8": {"Vzz_1e21_V_per_m2": 2.78, "asymmetry": 0.04, "isotope": "2H", "quadrupole_coupling_size_MHz": 0.192, "highest_NQR_line_MHz": 0.146}, "H9": {"Vzz_1e21_V_per_m2": 2.76, "asymmetry": 0.04, "isotope": "2H", "quadrupole_coupling_size_MHz": 0.191, "highest_NQR_line_MHz": 0.145}, "H10": {"Vzz_1e21_V_per_m2": 2.72, "asymmetry": 0.02, "isotope": "2H", "quadrupole_coupling_size_MHz": 0.188, "highest_NQR_line_MHz": 0.142}, "H11": {"Vzz_1e21_V_per_m2": 2.57, "asymmetry": 0.04, "isotope": "2H", "quadrupole_coupling_size_MHz": 0.177, "highest_NQR_line_MHz": 0.135}, "H12": {"Vzz_1e21_V_per_m2": 2.79, "asymmetry": 0.04, "isotope": "2H", "quadrupole_coupling_size_MHz": 0.193, "highest_NQR_line_MHz": 0.146}, "H13": {"Vzz_1e21_V_per_m2": 2.75, "asymmetry": 0.03, "isotope": "2H", "quadrupole_coupling_size_MHz": 0.19, "highest_NQR_line_MHz": 0.144}, "H14": {"Vzz_1e21_V_per_m2": 2.81, "asymmetry": 0.01, "isotope": "2H", "quadrupole_coupling_size_MHz": 0.194, "highest_NQR_line_MHz": 0.146}, "H15": {"Vzz_1e21_V_per_m2": 2.82, "asymmetry": 0.06, "isotope": "2H", "quadrupole_coupling_size_MHz": 0.195, "highest_NQR_line_MHz": 0.149}, "Cu": {"Vzz_1e21_V_per_m2": -17.3, "asymmetry": 0.04, "Vzz_axis": "at 86° to its shortest bond (to O)", "isotope": "63Cu", "quadrupole_coupling_size_MHz": 92.1, "highest_NQR_line_MHz": 46.0}, "C1": {"Vzz_1e21_V_per_m2": 2.92, "asymmetry": 0.46}, "C2": {"Vzz_1e21_V_per_m2": 4.01, "asymmetry": 0.58}, "C3": {"Vzz_1e21_V_per_m2": 3.12, "asymmetry": 0.65}, "C4": {"Vzz_1e21_V_per_m2": 1.02, "asymmetry": 0.4}, "C5": {"Vzz_1e21_V_per_m2": 3.96, "asymmetry": 0.54}, "C6": {"Vzz_1e21_V_per_m2": 2.99, "asymmetry": 0.02}, "C7": {"Vzz_1e21_V_per_m2": 1.02, "asymmetry": 0.81}, "C8": {"Vzz_1e21_V_per_m2": 3.18, "asymmetry": 0.32}, "C9": {"Vzz_1e21_V_per_m2": 3.66, "asymmetry": 0.7}, "C10": {"Vzz_1e21_V_per_m2": 0.97, "asymmetry": 0.18}, "C11": {"Vzz_1e21_V_per_m2": -0.97, "asymmetry": 0.94}, "C12": {"Vzz_1e21_V_per_m2": 3.77, "asymmetry": 0.06}, "C13": {"Vzz_1e21_V_per_m2": 2.52, "asymmetry": 0.39}, "O1": {"Vzz_1e21_V_per_m2": 10.1, "asymmetry": 0.95, "isotope": "17O", "quadrupole_coupling_size_MHz": 6.26, "highest_NQR_line_MHz": 1.67}, "O2": {"Vzz_1e21_V_per_m2": 10.1, "asymmetry": 0.72, "isotope": "17O", "quadrupole_coupling_size_MHz": 6.25, "highest_NQR_line_MHz": 1.73}, "O3": {"Vzz_1e21_V_per_m2": 10.2, "asymmetry": 0.77, "isotope": "17O", "quadrupole_coupling_size_MHz": 6.33, "highest_NQR_line_MHz": 1.74}, "O4": {"Vzz_1e21_V_per_m2": -10.6, "asymmetry": 0.98, "isotope": "17O", "quadrupole_coupling_size_MHz": 6.58, "highest_NQR_line_MHz": 1.74}, "O5": {"Vzz_1e21_V_per_m2": -15.1, "asymmetry": 0.22, "isotope": "17O", "quadrupole_coupling_size_MHz": 9.32, "highest_NQR_line_MHz": 2.77}}}, "ground_state": {"method": "r²SCAN+rVV10", "program": "dft", "energy_above_hull_meV_per_atom": 170, "magnetic_order": "antiferromagnetic"}, "notes_on_the_results": {"notes": ["By Löwdin's projections, Cu's d orbitals hold 9.29 electrons, and dxy + dx²−y² − (dxz + dyz)/2 − dz² is −0.59, with z along the axis of Vzz. These counts move charge from anions to cations, so they compare only between sites with like neighbours, and to about 0.03 electron. A positive imbalance makes Vzz more positive, but uneven p orbitals, which aren't counted, often outweigh it.", "Where the asymmetry is near 1, Vzz's sign and axis say little."]}, "run_times": {"this_property": ["r²SCAN+rVV10 single point with electric field gradients (72 atoms, 72 k-points, spin-polarised): 2.9 min on 16 vCPUs (AMD EPYC).", "r²SCAN+rVV10 single point (72 atoms, 72 k-points, spin-polarised): 4.0 min on 16 vCPUs (AMD EPYC).", "Together these used 1.8 vCPU-hours."]}}